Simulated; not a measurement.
{"formula": "SrGaNbO5", "space_group": "C2/c", "property": "relaxed structure and formation energy", "method": {"name": "r²SCAN", "program": "dft", "known_error": "On oxides and halides in our tests, it missed measured formation enthalpies by 0.07 eV per atom and volumes by 1% on average. Its competing phases and elements may have used one too. Put on one zero, their energies agreed within 0.13 meV per atom in nine of ten, but about one magnetic run in fifty ended in another state."}, "notes": ["A learned potential took the relaxation's first steps, and DFT finished it. No distortion of lower symmetry was looked for, except any that an order of spins or orbitals brings, so the crystal may be unstable against one.", "The hull is built from a list of measured and predicted phases of these elements, in the same method. Most of those were relaxed by a learned potential and then loosely by DFT, which in a few left the potential's cell as it was.", "In our tests the cohesive energies of 22 transition metals missed by 0.4 eV per atom on average, and a compound carries its elements' errors in proportion.", "A label such as O1 counts that element's sites, in the structure's order.", "Our list of phases has no other structure of this formula, so none was compared.", "In a wide-gap oxide of Ti, V, Nb, Ta, Mo or W, the gap in r²SCAN is typically 0 to 15% below the measured edge of absorption, by our tests."], "values": {"formation_energy_eV_per_atom": -2.844, "energy_above_hull_meV_per_atom": 9, "cohesive_energy_eV_per_atom": 6.0, "band_gap_eV": 3.52, "gap_is_direct": false, "least_direct_gap_eV": 3.58, "density_g_per_cm3": 5.02, "volume_Å3_per_atom": 13.65, "magnetic_order": "none", "dimensions_of_bonding": 3, "is_polar": false, "nearest_neighbours_Å": {"Ga–O": 1.84, "Nb–O": 1.96, "Sr–O": 2.48}, "neighbours": {"Sr": "9 O (7 at 2.48 to 2.70 and 2 at 3.49 Å) and 1 Ga at 3.30 Å [2 more O at 3.75 Å]", "Ga": "4 O at 1.84 Å [GaO₄ tetrahedron, angles 101 to 114°]", "Nb": "6 O (2 at 1.96, 2 at 1.98 and 2 at 2.02 Å) [NbO₆ octahedron]", "O1": "2 Nb at 1.96 Å (146° apart) and 1 Sr at 2.48 Å", "O2": "1 Ga at 1.84 Å, 1 Nb at 2.02 Å (Ga–O–Nb 127°) and 2 Sr at 2.56 and 2.70 Å", "O3": "1 Ga at 1.84 Å, 1 Nb at 1.98 Å (Ga–O–Nb 143°) and 2 Sr at 2.56 and 3.49 Å"}, "shortest_distances_of_other_pairs_Å": {"Ga–Nb": 3.45, "Sr–Nb": 3.56, "Nb–Nb": 3.74}, "lowest_mixture_of_other_formulas": [{"formula": "Sr2Nb2O7", "space_group": "Cmc2_1", "share_of_atoms": 0.688, "formation_energy_eV_per_atom": -3.201, "structure_is_from": "the Materials Project"}, {"formula": "Ga2O3", "space_group": "C2/m", "share_of_atoms": 0.312, "formation_energy_eV_per_atom": -2.087, "structure_is_from": "the Materials Project"}], "energy_above_that_mixture_meV_per_atom": 9}, "structure": {"cell": {"a": 6.91, "b": 9.245, "c": 7.484, "beta": 113.98}, "sites": [["Sr", "4e", 0, 0.3299, 0.25], ["Ga", "4e", 0, 0.6865, 0.25], ["Nb", "4a", 0, 0, 0], ["O", "4e", 0, 0.0617, 0.25], ["O", "8f", 0.0965, 0.2013, 0.6], ["O", "8f", 0.2003, 0.4401, 0.913]], "relaxed_in": "r²SCAN", "before_relaxation": {"source": "a calculated one from the Alexandria database", "space_group": "C2/c", "cell": {"a": 7.036, "b": 9.353, "c": 7.613, "beta": 114.55}, "sites": [["Sr", "4e", 0, 0.3286, 0.25], ["Ga", "4e", 0, 0.6864, 0.25], ["Nb", "4a", 0, 0, 0], ["O", "4e", 0, 0.0612, 0.25], ["O", "8f", 0.0955, 0.2028, 0.5998], ["O", "8f", 0.2, 0.4418, 0.9101]]}}, "notes_on_the_results": {"notes": ["Through its 9 O, Sr shares edges with 4 Sr, 3 Ga and 4 Nb, and corners with 2 Ga and 2 Nb. Through its 4 O, Ga shares edges with 3 Sr, and corners with 2 Sr and 4 Nb. Through its 6 O, Nb shares edges with 4 Sr, and corners with 2 Sr, 4 Ga and 2 Nb (Nb–O–Nb 146°).", "The formation energy is relative to fcc Sr (ferromagnetic in r²SCAN, unlike the real metal; the moments lower that metal by about 8 meV per Sr atom), α-Ga, bcc Nb and O₂ molecules.", "No moments survive from a start with parallel spins.", "The band gap is indirect, from a point near k = (0.3, 0, −0.15) to Γ. At their nearest, the two edges' k-points lie 0.27 Å⁻¹ apart. The least direct gap lies at Γ. Here k is in the reciprocal axes of the conventional cell."]}, "run_times": {"relaxation_and_ground_state": ["The learned potential PET-MAD, first guess at the structure, which DFT may not use (16 atoms): 12 s on 4 vCPUs (Intel Xeon).", "r²SCAN single point (16 atoms, 45 k-points, spin-polarised): 15 s on 4 vCPUs (AMD EPYC).", "r²SCAN single point (16 atoms, 175 k-points): 9 s on 16 vCPUs (AMD EPYC).", "r²SCAN relaxation (16 atoms, 45 k-points, 5 steps): 6 s on 16 vCPUs (AMD EPYC).", "r²SCAN single point with band energies (16 atoms, 45 k-points, bands at 119 k-points): 11 s on 16 vCPUs (AMD EPYC).", "r²SCAN single point with band energies (16 atoms, 45 k-points, bands at 15 k-points): 11 s on 4 vCPUs (AMD EPYC).", "Together these used 9.5 vCPU-minutes."]}}